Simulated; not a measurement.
{"formula": "Y4Ru2Au", "space_group": "R-3m", "property": "relaxed structure and formation energy", "method": {"name": "r²SCAN", "program": "dft", "known_error": "On alloys and other crystals with few anions or none in our tests, it missed measured formation enthalpies by 0.05 eV per atom and volumes by 1.5% on average. Its competing phases and elements may have used any of our builds. Put on one zero, their energies agreed within 0.13 meV per atom in nine of ten, but about one magnetic run in fifty ended in another state."}, "notes": ["A learned potential took the relaxation's first steps, and DFT finished it. No distortion of lower symmetry was looked for, except any that an order of spins or orbitals brings, so the crystal may be unstable against one.", "The values with spin–orbit coupling rest on a further run, with no atom moved. All the others leave it out.", "The hull is built from a list of measured and predicted phases of these elements, in the same method. Most of those were relaxed by a learned potential and then loosely by DFT, which in a few left the potential's cell as it was.", "In our tests the cohesive energies of 22 transition metals missed by 0.4 eV per atom on average, and a compound carries its elements' errors in proportion.", "The states at the Fermi level are averaged over about 0.1 eV.", "A label such as Y1 counts that element's sites, in the structure's order.", "The formation energy is relative to hcp Y (ferromagnetic in r²SCAN, unlike the real metal; the moments lower that metal by about 40 meV per Y atom), hcp Ru and fcc Au.", "Our list of phases has no other structure of this formula, so none was compared."], "structure": {"cell": {"a": 4.866, "c": 23.533}, "sites": [["Y", "6c", 0, 0, 0.1289], ["Y", "6c", 0, 0, 0.3799], ["Ru", "6c", 0, 0, 0.252], ["Au", "3a", 0, 0, 0]], "relaxed_in": "r²SCAN", "before_relaxation": {"source": "a calculated one from the Alexandria database", "space_group": "R-3m", "cell": {"a": 4.889, "c": 23.686}, "sites": [["Y", "6c", 0, 0, 0.1288], ["Y", "6c", 0, 0, 0.38], ["Ru", "6c", 0, 0, 0.2517], ["Au", "3a", 0, 0, 0]]}}, "values": {"formation_energy_eV_per_atom": -0.455, "energy_above_hull_meV_per_atom": 69, "cohesive_energy_eV_per_atom": 5.1, "band_gap_eV": 0.0, "states_at_fermi_level_per_eV_per_atom": 0.5, "unenhanced_sommerfeld_coefficient_mJ_per_K2_per_mol_of_atoms": 1.18, "density_g_per_cm3": 7.79, "volume_Å3_per_atom": 22.98, "magnetic_order": "none", "formation_energy_with_spin_orbit_eV_per_atom": -0.461, "band_gap_with_spin_orbit_eV": 0.0, "states_at_fermi_level_with_spin_orbit_per_eV_per_atom": 0.51, "dimensions_of_bonding": 3, "is_polar": false, "nearest_neighbours_Å": {"Y–Ru": 2.9, "Y–Au": 3.02}, "neighbours": {"Y1": "4 Ru (1 at 2.90 and 3 at 3.02 Å), 1 Au at 3.03 Å and 6 Y (3 at 3.33 and 3 at 3.41 Å)", "Y2": "4 Ru (3 at 2.93 and 1 at 3.01 Å), 3 Au at 3.02 Å and 6 Y (3 at 3.41 and 3 at 3.56 Å)", "Ru": "8 Y at 2.90 to 3.02 Å and 3 Au at 3.40 Å", "Au": "8 Y (6 at 3.02 and 2 at 3.03 Å) and 6 Ru at 3.40 Å"}, "lowest_mixture_of_other_formulas": [{"formula": "Y2RuAu", "space_group": "P4/mmm", "share_of_atoms": 0.571, "formation_energy_eV_per_atom": -0.671, "structure_is_from": "Alexandria"}, {"formula": "Y7Ru3", "space_group": "Pnma", "share_of_atoms": 0.286, "formation_energy_eV_per_atom": -0.326, "structure_is_by_analogy": true}, {"formula": "Y3Ru2", "space_group": "I4/mmm", "share_of_atoms": 0.143, "formation_energy_eV_per_atom": -0.331, "structure_is_by_analogy": true}], "energy_above_that_mixture_meV_per_atom": 69}, "notes_on_the_results": {"notes": ["No lower state came from starting with parallel spins."]}, "run_times": {"relaxation_and_ground_state": ["The learned potential PET-MAD, first guess at the structure, which DFT may not use (7 atoms): 16 s on 4 vCPUs (AMD EPYC).", "r²SCAN single point, 5 runs (7 atoms): from 8 s (64 k-points, spin-polarised) to 14 s (500 k-points) on 4 vCPUs, summing to 56 s.", "r²SCAN relaxation (7 atoms, 256 k-points, 6 steps): 38 s on 4 vCPUs (Intel Xeon).", "r²SCAN single point with band energies (7 atoms, 256 k-points, bands at 154 k-points): 17 s on 4 vCPUs (AMD EPYC).", "r²SCAN single point with density of states (7 atoms, 108 k-points, 864-point k-mesh for the density of states): 17 s on 4 vCPUs (AMD EPYC).", "r²SCAN+SOC single point with density of states (7 atoms, 108 k-points, 864-point k-mesh for the density of states): 13 s on 16 vCPUs (AMD EPYC).", "Together these used 13 vCPU-minutes."]}}